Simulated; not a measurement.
{"material": "amorphous Si₈₇Al₁₃ oxide", "family": "silicate glasses and oxynitrides", "design": {"base": "Si", "second": "Al", "second_percent": 13, "third": null, "third_percent": 0, "fourth": null, "fourth_percent": 0, "nitrogen": 0}, "nominal_atomic_percent": {"Al": 4.43, "O": 65.93, "Si": 29.64}, "method": "One cell of this glass, which learned potentials quenched from the melt and DFT then relaxed. One cell's values scatter about the glass's. Springs kept the hot anions from pairing. So fast a quench leaves more disorder than a real glass has, and the composition may really crystallise or unmix. VASP then calculated the cells in r²SCAN+rVV10 at one k-point, without spin. A cell counts as relaxed if no force is over 0.15 eV/Å. A learned potential proposes how the ions follow a strain or a field, and directions in which it slides are pinned. That can leave one cell's modulus a fifth too high. The moduli are Voigt's averages, an upper bound. Neighbours are counted within 1.32 times the cation's usual distance to its three nearest anions, and their means are over the cations. The mean bond length averages each kind of bond's median. The formation energy is from the elements' crystals and molecules, whose runs had their own cutoff and k-meshes, with no correction. The electrons' responses are plain r²SCAN's. The spectrum is of independent electrons on a finer mesh, with the empty bands raised by HSE06's shift. Tauc's line is fitted where α is 30,000 to 200,000 per cm, and no gap is given where it ends well below the cells' lowest transitions. The index is at 633 nm, from ε∞ in a finite field, with that spectrum's dispersion.", "check_against_measurements": {"summary": "Against measurements on dense films and bulk glasses of oxides and oxynitrides, this method's mean error, and its root-mean-square error in a change, were: density 1% low and 5% (45 cases); Young's modulus 18% low and 21% (29 cases); index 1% high and 3% (34 cases); dielectric constant κ 3% low and 37% (76 cases); Tauc gap 13% low and 23% (31 cases, and 1 with no value). Over amorphous materials of all sorts, they were 1% high and 2% for 50 bond lengths, and 1% high and 13% for 53 coordination numbers. No formation energy or thermal conductivity was compared.", "properties": {"density": {"bar": "met", "least_change_taken_as_resolved": "12%"}, "Young's modulus": {"bar": "missed, with an error in a change of 21% (23% among films), against a bar of 11% and 64% for predicting no change", "least_change_taken_as_resolved": "26%"}, "refractive index": {"bar": "missed, with an error in a change of 4.1% among films, against a bar of 3.5% and 19% for predicting no change", "least_change_taken_as_resolved": "7%"}, "dielectric constant κ": {"bar": "missed, with an error in a change of 37% (45% among films), against a bar of 15% and 90% for predicting no change", "least_change_taken_as_resolved": "57%"}, "Tauc gap": {"bar": "missed, with an error in a change of 23%, against a bar of 9% and 39% for predicting no change", "least_change_taken_as_resolved": "26%"}, "mean bond length": {"bar": "missed, with an error in a change of 2.7% among films, against a bar of 2% and 22% for predicting no change", "least_change_taken_as_resolved": "4%"}, "mean coordination number": {"bar": "missed, with an error in a change of 13% (15% among films), against a bar of 10% and 69% for predicting no change", "least_change_taken_as_resolved": "17%"}}}, "atoms_in_the_cell": {"Al": 4, "O": 66, "Si": 30}, "density_g_per_cm3": 2.519, "youngs_modulus_gpa": 88.618, "mean_coordination": 4.0, "mean_bond_length_angstrom": 1.632, "formation_energy_ev_per_atom": -2.96, "bulk_modulus_gpa": 46.082, "shear_modulus_gpa": 37.566, "failures": [], "structure_from_the_learned_potential": {"cubic_cell_side_angstrom": 11.047, "positions_angstrom": {"Al": [[4.476, 3.961, 10.305], [0.421, 3.468, 4.516], [4.429, 1.483, 2.696], [9.244, 9.479, 9.742]], "O": [[10.658, 10.078, 10.586], [6.975, 3.739, 4.206], [0.808, 4.366, 8.17], [0.685, 2.711, 6.049], [5.627, 3.831, 0.479], [6.466, 1.448, 10.674], [3.894, 11.03, 3.344], [4.631, 9.828, 0.339], [7.306, 8.301, 4.616], [3.149, 8.597, 6.809], [10.145, 6.116, 7.275], [2.274, 9.125, 4.459], [8.349, 10.982, 9.406], [3.319, 5.181, 10.478], [9.838, 8.469, 5.677], [7.184, 2.126, 8.253], [6.038, 9.61, 2.665], [3.225, 11.031, 9.352], [4.45, 6.474, 7.689], [8.565, 4.026, 9.533], [0.817, 9.871, 6.604], [5.757, 3.563, 6.386], [7.775, 5.859, 0.282], [1.776, 6.814, 8.088], [5.987, 1.816, 2.116], [1.729, 4.473, 4.134], [10.07, 4.824, 0.565], [9.803, 3.979, 4.52], [8.509, 4.075, 6.967], [3.622, 2.47, 10.171], [4.917, 1.811, 4.608], [1.523, 3.57, 0.69], [7.91, 10.746, 4.211], [9.384, 10.83, 6.541], [5.526, 4.289, 8.757], [3.764, 8.475, 9.28], [8.028, 8.387, 10.424], [9.938, 8.919, 8.256], [4.528, 1.855, 7.925], [3.016, 2.307, 2.295], [10.129, 2.353, 8.163], [10.3, 7.511, 0.931], [1.262, 0.825, 0.87], [5.578, 10.26, 5.216], [3.15, 0.021, 5.936], [3.249, 5.13, 2.066], [1.13, 7.471, 2.902], [8.696, 2.287, 3.021], [8.548, 6.226, 5.283], [6.012, 6.741, 9.722], [0.389, 2.393, 2.828], [7.229, 6.153, 7.522], [3.677, 8.345, 2.288], [3.222, 6.644, 4.208], [5.737, 10.506, 9.1], [5.992, 7.666, 1.029], [8.032, 3.198, 0.844], [10.273, 0.616, 4.191], [9.846, 0.69, 1.432], [4.41, 4.323, 4.245], [10.771, 6.375, 9.654], [1.777, 1.916, 8.299], [1.323, 6.148, 0.646], [9.542, 7.829, 3.266], [8.353, 1.925, 5.534], [0.196, 9.692, 2.077]], "Si": [[7.032, 7.237, 10.903], [1.599, 2.246, 1.598], [10.827, 8.148, 2.326], [6.684, 9.706, 4.14], [3.21, 1.551, 8.948], [0.603, 2.831, 7.632], [8.821, 7.713, 4.696], [5.055, 8.855, 1.598], [8.705, 3.09, 8.232], [6.538, 2.574, 0.827], [8.649, 5.696, 6.797], [4.341, 0.19, 4.86], [6.911, 0.503, 9.485], [2.598, 7.925, 3.433], [4.327, 9.921, 9.787], [5.725, 2.904, 7.813], [10.287, 9.498, 6.836], [5.848, 5.994, 8.342], [0.397, 5.935, 8.267], [3.107, 5.113, 3.674], [10.852, 6.201, 0.193], [3.242, 7.553, 8.019], [8.464, 3.114, 4.392], [8.966, 0.467, 5.164], [8.576, 4.485, 0.064], [0.011, 10.785, 0.877], [5.529, 3.362, 4.81], [2.28, 9.66, 5.975], [2.387, 4.972, 0.715], [10.028, 1.449, 2.814]]}}, "structure_relaxed_by_dft": {"cubic_cell_side_angstrom": 10.977, "positions_angstrom": {"Al": [[4.479, 3.934, 10.268], [0.447, 3.424, 4.471], [4.419, 1.459, 2.686], [9.18, 9.407, 9.704]], "O": [[10.643, 10.002, 10.465], [6.952, 3.737, 4.156], [0.803, 4.309, 8.102], [0.686, 2.634, 5.988], [5.588, 3.792, 0.55], [6.387, 1.447, 10.575], [3.825, 10.976, 3.365], [4.613, 9.768, 0.344], [7.21, 8.254, 4.665], [3.139, 8.553, 6.764], [10.104, 6.063, 7.164], [2.185, 9.11, 4.453], [8.325, 10.929, 9.374], [3.353, 5.188, 10.395], [9.785, 8.398, 5.616], [7.143, 2.074, 8.19], [5.946, 9.533, 2.691], [3.208, 10.939, 9.298], [4.433, 6.408, 7.619], [8.514, 4.002, 9.46], [0.782, 9.797, 6.642], [5.74, 3.573, 6.356], [7.73, 5.806, 0.309], [1.769, 6.752, 8.025], [5.994, 1.726, 2.12], [1.747, 4.443, 4.121], [10.035, 4.787, 0.578], [9.772, 3.965, 4.481], [8.46, 4.026, 6.906], [3.613, 2.455, 10.11], [4.876, 1.835, 4.592], [1.533, 3.603, 0.677], [7.836, 10.68, 4.167], [9.283, 10.74, 6.509], [5.525, 4.25, 8.728], [3.757, 8.39, 9.23], [7.958, 8.362, 10.432], [9.787, 8.792, 8.206], [4.494, 1.83, 7.852], [3.048, 2.333, 2.257], [10.068, 2.287, 8.116], [10.207, 7.476, 0.902], [1.302, 0.848, 0.815], [5.516, 10.234, 5.244], [3.078, 0.065, 5.952], [3.235, 5.183, 2.055], [1.054, 7.403, 2.923], [8.67, 2.26, 2.986], [8.483, 6.163, 5.193], [5.995, 6.703, 9.663], [0.424, 2.364, 2.802], [7.202, 6.115, 7.457], [3.574, 8.316, 2.268], [3.177, 6.651, 4.23], [5.718, 10.417, 9.013], [5.913, 7.579, 1.063], [8.008, 3.132, 0.82], [10.22, 0.572, 4.152], [9.816, 0.68, 1.38], [4.415, 4.36, 4.219], [10.657, 6.31, 9.56], [1.761, 1.87, 8.252], [1.337, 6.185, 0.583], [9.395, 7.865, 3.201], [8.301, 1.914, 5.49], [0.244, 9.637, 2.03]], "Si": [[6.978, 7.184, 10.877], [1.628, 2.263, 1.564], [10.72, 8.118, 2.298], [6.599, 9.653, 4.156], [3.194, 1.525, 8.894], [0.597, 2.772, 7.57], [8.728, 7.671, 4.652], [4.981, 8.784, 1.61], [8.658, 3.046, 8.176], [6.509, 2.525, 0.839], [8.603, 5.642, 6.712], [4.275, 0.23, 4.88], [6.878, 0.504, 9.4], [2.518, 7.904, 3.436], [4.319, 9.838, 9.722], [5.692, 2.878, 7.765], [10.181, 9.408, 6.812], [5.831, 5.951, 8.287], [0.392, 5.878, 8.187], [3.102, 5.129, 3.663], [10.782, 6.174, 0.169], [3.232, 7.489, 7.961], [8.432, 3.102, 4.348], [8.903, 0.45, 5.121], [8.541, 4.441, 0.068], [0.065, 10.723, 0.821], [5.511, 3.377, 4.779], [2.23, 9.621, 5.976], [2.399, 5.008, 0.691], [9.996, 1.416, 2.776]]}}, "run_times": ["melt and quench on the learned potential PET-MAD-S 1.6 (with VASP's single points, to correct its pressure), 5 runs (97 to 100 atoms): 4,462 to 6,325 s each on 4 vCPUs (AMD EPYC).", "r²SCAN+rVV10 relaxation in VASP, 6 runs (97 to 102 atoms): 259 to 662 s each on 16 vCPUs (AMD EPYC, Intel Xeon).", "r²SCAN response to a field in VASP, 4 runs (97 to 102 atoms): 709 to 1,346 s each on 16 vCPUs (AMD EPYC, Intel Xeon).", "r²SCAN+rVV10 force constants in VASP, 4 runs (97 to 102 atoms): 455 to 784 s each on 16 vCPUs (AMD EPYC).", "r²SCAN+rVV10 elastic constants in VASP, 6 runs (97 to 102 atoms): 612 to 1,342 s each on 16 vCPUs (AMD EPYC, Intel Xeon).", "HSE06 levels in VASP, 4 runs (97 to 102 atoms): 96 to 162 s each on 16 vCPUs (AMD EPYC).", "r²SCAN optical spectrum in VASP, 4 runs (97 to 102 atoms): 371 to 768 s each on 16 vCPUs (AMD EPYC, Intel Xeon).", "r²SCAN response to a field in VASP (again, by damped steps, as the Born charges had missed their sum rule), 3 runs (97 to 102 atoms): 1,264 to 1,522 s each on 16 vCPUs (AMD EPYC).", "melt and quench on the learned potential PET-MAD-S 1.6 (102 atoms): 3,644 s on 4 vCPUs (Intel Xeon)."]}